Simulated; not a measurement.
{"formula": "SrSe", "space_group": "Fm-3m", "property": "band gap under pressure", "method": {"name": "r²SCAN+rVV10, from cells of slightly less and more volume with the shape and atoms relaxed, at 0 K", "program": "dft", "known_error": "In our tests of r²SCAN on nine mostly stiff crystals without moments, the gap's dE/d ln V was on average 1.0 eV from the measured one and its dE/dP 7 meV per GPa, though a soft crystal's error per GPa can be many times that."}, "notes": ["The remaining notes are on the crystal's structure and ground state.", "The gap in r²SCAN+rVV10 is typically 20 to 30% too narrow, by our tests."], "structure": {"cell": {"a": 6.242}, "sites": [["Sr", "4a", 0, 0, 0], ["Se", "4b", 0.5, 0.5, 0.5]], "relaxed_in": "r²SCAN+rVV10", "starting_structure": "a measured one from the Crystallography Open Database"}, "values": {"gap_slope_with_pressure_meV_per_GPa": -44.7, "gap_slope_with_log_volume_eV": 2.09, "least_direct_gap_slope_with_log_volume_eV": 1.78, "hydrostatic_bulk_modulus_GPa": 46.7}, "measured": ["The measured bulk modulus is 45 GPa (quoted by Varshney et al., Journal of Theoretical and Applied Physics, 2016).", "Crystals usually soften as they warm, so a modulus that is measured at room temperature tends to lie below the true one at 0 K.", "Measured: bulk modulus 46.7 GPa (298 K, isothermal)."], "ground_state": {"method": "r²SCAN+rVV10", "program": "dft", "energy_above_hull_meV_per_atom": 0, "band_gap_eV": 2.59, "magnetic_order": "none"}, "notes_on_the_results": {"notes": ["With 2% less and more volume (steps of 0.02 in ln V), and the shape and atoms relaxed, the pressure changes by +0.97 and −0.89 GPa, which is a bulk modulus of 46.7 GPa.", "The r²SCAN+rVV10 gap changes by −42 meV when squeezed and by +41 meV when stretched, so dE/d ln V is 2.09 eV and dE/dP is −44.7 meV per GPa.", "The least direct gap changes by −36 meV when squeezed and by +35 meV when stretched, so its dE/d ln V is 1.78 eV and its dE/dP is −38.2 meV per GPa."]}, "run_times": {"this_property": ["r²SCAN+rVV10 relaxation in a fixed cell, 3 runs (2 atoms, 9×9×9 k-mesh, 1 step): 3 to 4 s each on 4 vCPUs, summing to 10 s.", "r²SCAN+rVV10 single point with band energies, 3 runs (2 atoms, bands at 33 k-points): from 2 s (6×6×6 k-mesh) to 2 s (5×5×5 k-mesh) on 4 vCPUs (AMD EPYC), summing to 6 s.", "Together these used 64 vCPU-seconds."]}}